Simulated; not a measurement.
{"formula": "K2TlYF6", "space_group": "R3", "property": "effective masses", "method": {"name": "r²SCAN without spin–orbit coupling or phonons, as the bare bands' conductivity masses, averaged over each edge's carriers at 300 K", "program": "The DFT code and BoltzTraP2 26.3.1"}, "notes": ["A carrier's mass is the harmonic mean over directions.", "The distance to the next band is the least at one k-point, among the states within 0.1 eV of the edge.", "Spin–orbit coupling on its heavy atoms can change the masses markedly.", "Coordinates of k are in the reciprocal axes of the conventional cell.", "The remaining notes are on the crystal's structure and ground state.", "The gap of a halide in r²SCAN is typically 25 to 35% too narrow, by our tests.", "With spin–orbit coupling a gap in r²SCAN is usually too narrow, so it needn't be nearer the real one than the gap without."], "caution": "Some of these results are doubtful; see the notes after them.", "values": {"electron_mass_mₑ": 1.3, "electron_masses_by_direction_mₑ": {"in the ab plane": 1.1, "along c": 1.7}, "electron_density_of_states_mass_mₑ": 1.2, "effective_density_of_conduction_states_at_300_K_per_cm3": 3.5e+19, "conduction_bottom_at": "zone-boundary point k = (0, 0, 1.5)", "distance_to_the_next_conduction_band_eV": 1.01, "hole_mass_mₑ": 3.2, "hole_masses_by_direction_mₑ": {"in the ab plane": 3.2, "along c": 3.0}, "hole_density_of_states_mass_mₑ": 6.2, "effective_density_of_valence_states_at_300_K_per_cm3": 3.9e+20, "valence_top_at": "zone-boundary point k = (0.5, 0, 0.5)", "distance_to_the_next_valence_band_eV": 1.56}, "structure": {"cell": {"a": 6.495, "c": 16.553}, "sites": [["K", "3a", 0, 0, 0], ["K", "3a", 0, 0, 0.4904], ["Tl", "3a", 0, 0, 0.2201], ["Y", "3a", 0, 0, 0.707], ["F", "9b", 0.0237, 0.3968, 0.4375], ["F", "9b", 0.0794, 0.6764, 0.2888]], "relaxed_in": "r²SCAN", "starting_structure": "a calculated one from the Alexandria database"}, "ground_state": {"method": "r²SCAN", "program": "dft", "energy_above_hull_meV_per_atom": 62, "magnetic_order": "none"}, "notes_on_the_results": {"notes": ["The valence band comes within 0.02 eV of its top at the zone-boundary point k = (0, 0, 1.5) too."], "on_the_method": {"known_error": "We have no test on bands as narrow as its holes', whose masses depend strongly on the functional, and whose real carriers often hop as small polarons."}}, "run_times": {"this_property": ["r²SCAN single point with band energies, 2 runs (10 atoms, 4×4×4 k-mesh): 24 s (bands at 28 k-points) and 27 s (bands at 56 k-points) on 4 vCPUs (Intel Xeon).", "r²SCAN single point with band energies, 3 runs (10 atoms, 4×4×4 k-mesh): from 17 s (bands at 288 k-points) to 18 s (bands at 320 k-points) on 16 vCPUs (Intel Xeon), summing to 52 s.", "BoltzTraP2, band interpolation and Boltzmann transport (10 atoms, 2 bands, 336 irreducible k-points): 4 s on 4 vCPUs (AMD EPYC).", "Together these used 18 vCPU-minutes."]}}